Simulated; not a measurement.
{"formula": "KInGa2Cl8", "space_group": "P-3m1", "property": "effective masses", "method": {"name": "r²SCAN+rVV10 without spin–orbit coupling or phonons, as the bare bands' conductivity masses, averaged over each edge's carriers at 300 K", "program": "The DFT code and BoltzTraP2 26.3.1", "known_error": "We have no test on bands as narrow as its holes', whose masses depend strongly on the functional, and whose real carriers often hop as small polarons, while in our tests the electrons' masses of 12 semiconductors were 8% off HSE06's."}, "notes": ["A carrier's mass is the harmonic mean over directions.", "The distance to the next band is the least at one k-point, among the states within 0.1 eV of the edge.", "The remaining notes are on the crystal's structure and ground state.", "The gap of a halide in r²SCAN+rVV10 is typically 25 to 35% too narrow, by our tests."], "values": {"electron_mass_mₑ": 0.62, "electron_masses_by_direction_mₑ": {"in the ab plane": 0.44, "along c": 3.8}, "electron_density_of_states_mass_mₑ": 0.84, "effective_density_of_conduction_states_at_300_K_per_cm3": 1.9e+19, "conduction_bottom_at": "A", "distance_to_the_next_conduction_band_eV": 0.15, "hole_mass_mₑ": 5.5, "hole_masses_by_direction_mₑ": {"in the ab plane": 4.5, "along c": 9.7}, "hole_density_of_states_mass_mₑ": 7.3, "effective_density_of_valence_states_at_300_K_per_cm3": 5e+20, "valence_top_at": "H", "distance_to_the_next_valence_band_eV": 1.13}, "structure": {"cell": {"a": 7.087, "c": 9.698}, "sites": [["K", "1a", 0, 0, 0], ["In", "1b", 0, 0, 0.5], ["Ga", "2d", "1/3", "2/3", 0.3234], ["Cl", "2d", "1/3", "2/3", 0.5455], ["Cl", "6i", 0.167, 0.833, 0.2417]], "relaxed_in": "r²SCAN+rVV10", "starting_structure": "a calculated one from the Alexandria database"}, "ground_state": {"method": "r²SCAN+rVV10", "program": "dft", "energy_above_hull_meV_per_atom": 58, "magnetic_order": "none"}, "run_times": {"this_property": ["r²SCAN+rVV10 single point with band energies (12 atoms, 36 k-points, bands at 24 k-points): 17 s on 4 vCPUs (Intel Xeon).", "r²SCAN+rVV10 single point with band energies, 4 runs (12 atoms, 36 k-points): from 11 s (bands at 92 k-points) to 24 s (bands at 320 k-points) on 16 vCPUs (Intel Xeon), summing to 62 s.", "BoltzTraP2, band interpolation and Boltzmann transport (12 atoms, 3 bands, 221 irreducible k-points): 3 s on 4 vCPUs (AMD EPYC).", "Together these used 18 vCPU-minutes."]}}